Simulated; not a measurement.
{"formula": "AgGaS2", "space_group": "I-42d", "property": "relaxed structure and ground state", "method": {"name": "PBE+D3", "program": "dft", "in_general": "The crystal is relaxed with density functional theory in a plane-wave PAW code, using PBE+D3, with spin. That is PBE, a GGA functional, with the D3(BJ) correction for dispersion forces. DFT starts from a learned potential's guess (PET-MAD or PET-OMat) where that lies near the starting structure, and from the starting structure too where the guess goes far. A few collinear magnetic orders are tried wherever a moment survives, and the relaxation keeps the starting symmetry unless such an order lowers it. All this is at 0 K, for perfectly ordered crystals, without zero-point energy, spin–orbit coupling or a Hubbard U."}, "values": {"volume_Å3_per_atom": 21.27, "density_g_per_cm3": 4.72, "formation_energy_eV_per_atom": -0.519, "band_gap_eV": 1.04, "least_direct_gap_eV": 1.04, "magnetic_order": "none"}, "structure": {"cell": {"a": 5.712, "c": 10.428}, "sites": [["Ag", "4a", 0, 0, 0], ["Ga", "4b", 0, 0, 0.5], ["S", "8d", 0.2845, 0.25, 0.125]], "relaxed_in": "PBE+D3", "starting_structure": "a measured one from the Crystallography Open Database", "before_relaxation": {"space_group": "I-42d", "cell": {"a": 5.743, "c": 10.26}, "sites": [["Ag", "4a", 0, 0, 0], ["Ga", "4b", 0, 0, 0.5], ["S", "8d", 0.28, 0.25, 0.125]]}}, "measured": ["Measured at an unlisted temperature: a = 5.743 Å and c = 10.260 Å (Hahn et al., Zeitschrift für anorganische und allgemeine Chemie, 1953; COD 1509348). The relaxed volume is 0.5% larger. In the measured cell, the relaxed fractional coordinates put every atom within 0.03 Å of its measured place."], "notes_on_the_results": {"notes": ["Relaxed AgGaS₂: space group I-42d, 8 atoms in the primitive cell, 21.27 Å³ per atom, 4.72 g/cm³", "Neighbours: Ag has 4 S at 2.53 Å [AgS₄ tetrahedron, angles 105 to 118°]. Ga has 4 S at 2.29 Å [GaS₄ tetrahedron]. S has 2 Ga at 2.29 Å (115° apart) and 2 Ag at 2.53 Å. The shortest Ag–Ag distance is 3.87 Å, Ag–Ga 3.87 Å and Ga–Ga 3.87 Å.", "Formation energy: −0.519 eV per atom, from fcc Ag (space group Fm-3m), α-Ga (space group Cmce) and orthorhombic S₈ (space group Fddd).", "Magnetism: no moments survive from a start with parallel spins.", "Band gap (PBE+D3): 1.04 eV, direct, at Γ."]}, "run_times": {"this_calculation": ["PBE+D3 single point, 2 runs (8 atoms): 9 s (245 k-points) and 16 s (75 k-points, spin-polarised) on 4 vCPUs (Intel Xeon).", "PBE+D3 relaxation (8 atoms, 75 k-points, 6 steps): 45 s on 4 vCPUs (Intel Xeon).", "PBE+D3 single point with band energies, 2 runs (8 atoms, 75 k-points): 2 s (bands at 3 k-points) and 5 s (bands at 38 k-points) on 4 vCPUs (AMD EPYC).", "s-dftd3, D3 dispersion energies at several volumes (8 atoms): 1 s on 4 vCPUs (AMD EPYC).", "Together these used 5.2 vCPU-minutes."]}}